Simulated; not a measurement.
{"formula": "Na3Ac2PuTe6", "space_group": "C2/m", "property": "relaxed structure and formation energy", "method": {"name": "r²SCAN+rVV10", "program": "dft", "known_error": "On compounds of Pa to Cm in our tests, with or without rVV10, it missed over 50 measured formation enthalpies by 0.07 to 0.08 eV per atom and 147 volumes by 2.2% on average."}, "notes": ["A learned potential took the relaxation's first steps, and DFT finished it. No distortion of lower symmetry was looked for, except any that an order of spins or orbitals brings, so the crystal may be unstable against one.", "The values with spin–orbit coupling rest on a further run, with no atom moved and the spins started along c. All the others leave it out. With Pa to Cm we haven't tested the coupling's effect on the formation energy against measurement, and it can differ much between functionals and between programs.", "The hull is built from a list of measured and predicted phases of these elements, in the same method. Most of those were relaxed by a learned potential and then loosely by DFT, which in a few left the potential's cell as it was.", "In our tests the cohesive energies of Th to Cm missed by up to 1 eV per atom.", "The density takes Pu's mass number as 244.", "A label such as Na1 counts that element's sites, in the structure's order.", "The formation energy is relative to bcc Na, fcc Ac, distorted δ-Pu (not its usual form, antiferromagnetic in r²SCAN+rVV10, unlike the real metal) and trigonal Te.", "Our list of phases has no other structure of this formula, so none was compared.", "A partly filled 5f shell has several states in r²SCAN, and a calculation can end in one that is up to 0.1 eV per atom above the lowest, with another gap and another ranking of the magnetic orders.", "The moments on plutonium are the spins alone, without the orbital moment, which opposes the spin and is usually as large or larger. The real moments on plutonium, and their order, may be quite different, or they may vanish. With five 5f electrons plutonium's real moment is about 1 μB at most, and with six it is zero, so a larger spin here doesn't mean a larger real moment.", "Actinium and plutonium have no stable isotopes, so this crystal is radioactive.", "With moments on an open 5f shell, the gap in r²SCAN+rVV10 was typically one to two thirds of HSE06's in our tests, both without spin–orbit coupling, which may narrow them.", "r²SCAN+rVV10 can choose the wrong magnetic order, or give one to a crystal that really has none."], "caution": "Some of these results are doubtful; see the notes after them.", "structure": {"cell": {"a": 8.109, "b": 14.001, "c": 7.882, "beta": 110}, "sites": [["Na", "2a", 0, 0, 0], ["Na", "4g", 0, 0.331, 0], ["Ac", "4h", 0, 0.1664, 0.5], ["Pu", "2d", 0, 0.5, 0.5], ["Te", "4i", 0.2622, 0, 0.7475], ["Te", "8j", 0.2431, 0.3398, 0.7491]], "relaxed_in": "r²SCAN+rVV10", "before_relaxation": {"source": "a calculated one from the Alexandria database", "space_group": "C2/m", "cell": {"a": 8.147, "b": 14.105, "c": 7.994, "beta": 109.9}, "sites": [["Na", "2a", 0, 0, 0], ["Na", "4g", 0, 0.3316, 0], ["Ac", "4h", 0, 0.1664, 0.5], ["Pu", "2d", 0, 0.5, 0.5], ["Te", "4i", 0.2618, 0, 0.7428], ["Te", "8j", 0.2416, 0.34, 0.7447]]}}, "values": {"formation_energy_eV_per_atom": -1.551, "energy_above_hull_meV_per_atom": 5, "cohesive_energy_eV_per_atom": 4.03, "band_gap_eV": 0.86, "gap_is_direct": false, "least_direct_gap_eV": 0.96, "density_g_per_cm3": 6.05, "volume_Å3_per_atom": 35.04, "magnetic_order": "ferromagnetic", "kind_of_order_is_decided_in_this_method": false, "net_moment_μB_per_formula_unit": 5.0, "formation_energy_with_spin_orbit_eV_per_atom": -1.537, "band_gap_with_spin_orbit_eV": 0.8, "dimensions_of_bonding": 3, "is_polar": false, "nearest_neighbours_Å": {"Pu–Te": 3.18, "Na–Te": 3.23, "Ac–Te": 3.3}, "neighbours": {"Na1": "6 Te (4 at 3.23 and 2 at 3.37 Å) [NaTe₆ octahedron]", "Na2": "6 Te (2 at 3.24, 2 at 3.26 and 2 at 3.34 Å) [NaTe₆ octahedron]", "Ac": "6 Te (2 at 3.30, 2 at 3.31 and 2 at 3.32 Å) [AcTe₆ octahedron, angles 86 to 92°]", "Pu": "6 Te at 3.18 Å [PuTe₆ octahedron]", "Te1": "1 Pu at 3.18 Å, 3 Na (2 at 3.26 and 1 at 3.37 Å) and 2 Ac at 3.30 Å", "Te2": "1 Pu at 3.18 Å, 3 Na (1 at 3.23, 1 at 3.24 and 1 at 3.34 Å) and 2 Ac at 3.31 and 3.32 Å"}, "lowest_mixture_of_other_formulas": [{"formula": "NaAcTe2", "space_group": "R-3m", "share_of_atoms": 0.667, "formation_energy_eV_per_atom": -1.651, "structure_is_by_analogy": true}, {"formula": "NaPuTe2", "space_group": "R-3m", "share_of_atoms": 0.333, "formation_energy_eV_per_atom": -1.364, "structure_is_from": "Alexandria"}], "energy_above_that_mixture_meV_per_atom": 5}, "notes_on_the_results": {"notes": ["Another state ties with parallel spins, which are shown by convention.", "Through its 6 Te, each Na shares edges with 6 Na, 4 Ac and 2 Pu, and corners with 4 Ac and 2 Pu. Through its 6 Te, Ac shares edges with 6 Na, 3 Ac and 3 Pu, and corners with 6 Na. Through its 6 Te, Pu shares edges with 6 Na and 6 Ac, and corners with 6 Na.", "The magnetic order is undecided, since the lowest states are too close to rank with confidence.", "The gap depends on the order: in r²SCAN+rVV10 and on the same k-points, another state, with opposed spins and no net moment, has a gap that is 0.12 eV wider.", "The band gap is indirect, from Γ to a point near k = (0.11, 0.78, −0.39). Both edges of the gap belong to the majority spin. The least direct gap within one spin lies at the zone-boundary point k = (0, 1, 0). Here k is in the reciprocal axes of the conventional cell."]}, "run_times": {"relaxation_and_ground_state": ["The learned potential PET-OMat, first guess at the structure, which DFT may not use (12 atoms): 14 s on 4 vCPUs (AMD EPYC).", "r²SCAN+rVV10 single point (12 atoms, 3×3×3 k-mesh, spin-polarised): 3.9 min on 4 vCPUs (Intel Xeon).", "r²SCAN+rVV10 single point, 10 runs (spin-polarised): from 25 s (12 atoms, 48 k-points, light settings) to 2.8 min (24 atoms, 24 k-points, light settings) on 16 vCPUs, summing to 14 min.", "r²SCAN+rVV10 relaxation, 4 runs (spin-polarised): from 84 s (12 atoms, 96 k-points, 2 steps) to 8.3 min (24 atoms, 48 k-points, 2 steps) on 16 vCPUs, summing to 21 min.", "r²SCAN+rVV10 single point with band energies, 3 runs (12 atoms, spin-polarised): from 55 s (96 k-points, bands at 52 k-points) to 3.3 min (96 k-points, bands at 106 k-points) on 16 vCPUs, summing to 5.7 min.", "r²SCAN+rVV10+SOC single point with band energies (12 atoms, 30 k-points, bands at 16 k-points): 5.2 min on 16 vCPUs (Intel Xeon).", "Together these used 13 vCPU-hours."]}}